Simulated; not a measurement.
{"formula": "CrFePt2", "space_group": "I-4m2", "property": "plasma frequency and Fermi velocity", "method": {"name": "r²SCAN", "program": "The DFT code and BoltzTraP2 26.3.1", "known_error": "In our tests on 28 metals, its plasma frequencies missed the measured ones by 13% in the median and were mostly too high, most of all in the magnets Fe and FeSn, at 1.7 and 2.6 times the measured."}, "notes": ["BoltzTraP2 interpolated the bands from 301 irreducible k-points. The sums over the Fermi surface are at 300 K, without spin–orbit coupling. The plasma frequency is Drude's, unscreened. All electrons are taken to have one mean free path λ, which isn't calculated. Correlations that make electrons heavier are left out.", "These are the figures of the magnetic order that is given, and can change much with that order.", "The remaining notes are on the crystal's structure and ground state.", "r²SCAN puts the magnetic metals Cr, Fe and Co too low in energy beside many of their compounds, so one that has been made can seem unstable, most of all where that element is among its competing phases.", "r²SCAN can give a metal moments that are too large, or that the real one lacks, and can choose the wrong order."], "structure": {"cell": {"a": 3.799, "c": 7.894}, "sites": [["Cr", "2a", 0, 0, 0], ["Fe", "2c", 0, 0.5, 0.25], ["Pt", "2b", 0, 0, 0.5], ["Pt", "2d", 0, 0.5, 0.75]], "relaxed_in": "r²SCAN", "starting_structure": "a calculated one from the Alexandria database"}, "values": {"plasma_frequency_eV": 4.25, "rms_fermi_velocity_1e5_m_per_s": 3.96, "resistivity_times_mean_free_path_1e-16_ohm_m2": 12.9, "lowest_plasma_frequency_eV": 3.58, "highest_plasma_frequency_eV": 5.35, "resistivity_times_mean_free_path_along_best_axis_1e-16_ohm_m2": 8.78, "resistivity_times_mean_free_path_along_worst_axis_1e-16_ohm_m2": 16.9, "spin_polarisation_of_current_percent": 24}, "ground_state": {"method": "r²SCAN", "program": "dft", "energy_above_hull_meV_per_atom": 82, "magnetic_order": "ferrimagnetic"}, "notes_on_the_results": {"notes": ["The plasma frequency is 3.58 eV in the ab plane and 5.35 along c, with a root mean square of 4.25.", "The resistivity times λ is 16.9 × 10⁻¹⁶ Ω m² in the ab plane and 8.78 along c, with a harmonic mean of 12.9.", "The mean plasma frequency is 3.35 eV for the majority spin and 2.62 eV for the minority spin, which add in squares. In these sums the two spins have 0.13 and 0.50 states per eV and atom, with root-mean-square velocities of 6.76 and 2.75 × 10⁵ m/s. With one relaxation time, the current's spin polarisation is 24%, in favour of the majority spin."]}, "run_times": {"this_property": ["r²SCAN single point with band energies, 3 runs (4 atoms, 3,888 k-points, spin-polarised): from 14 s (bands at 114 k-points) to 17 s (bands at 320 k-points) on 16 vCPUs (AMD EPYC), summing to 45 s.", "BoltzTraP2, band interpolation and Boltzmann transport, 2 runs (4 atoms, 8 bands): 17 s (301 irreducible k-points) and 18 s (114 irreducible k-points) on 4 vCPUs (AMD EPYC).", "Together these used 14 vCPU-minutes."]}}